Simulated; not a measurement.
{"formula": "C13H10BrNO", "space_group": "P2_1", "property": "effective masses", "method": {"name": "r²SCAN+rVV10 without spin–orbit coupling or phonons, as the bare bands' conductivity masses, averaged over each edge's carriers at 300 K", "program": "The DFT code and BoltzTraP2 26.3.1"}, "notes": ["A carrier's mass is the harmonic mean over directions.", "The distance to the next band is the least at one k-point, among the states within 0.1 eV of the edge.", "Values are capped at 50 mₑ. A heavier mass is only rough, and the interpolation's noise can make it far too light.", "Coordinates of k are in the reciprocal axes of the conventional cell.", "The remaining notes are on the crystal's structure and ground state.", "In a crystal of molecules, the gap in r²SCAN+rVV10 was typically 35 to 45% narrower than by G₀W₀ in our tests."], "values": {"electron_mass_mₑ": 4.4, "electron_masses_by_direction_mₑ": {"normal to the ab plane": 2.6, "along a": 3.7, "along b": 43}, "electron_density_of_states_mass_mₑ": 4.6, "effective_density_of_conduction_states_at_300_K_per_cm3": 2.5e+20, "conduction_bottom_at": "zone-boundary point k = (0.5, 0, 0)", "distance_to_the_next_conduction_band_eV": 0.0, "hole_mass_mₑ": 4.2, "hole_masses_by_direction_mₑ": {"along a": 1.4, "along b": "over 50", "normal to the ab plane": "over 50"}, "hole_density_of_states_mass_mₑ": 9.2, "effective_density_of_valence_states_at_300_K_per_cm3": 7e+20, "valence_top_at": "Γ", "distance_to_the_next_valence_band_eV": 0.0}, "structure": {"cell": {"a": 3.829, "b": 10.492, "c": 13.041, "beta": 96.42}, "sites": [["C", "2a", 0.0241, 0, 0.1982], ["C", "2a", 0.0331, 0.5921, 0.7279], ["C", "2a", 0.1002, 0.0732, 0.374], ["C", "2a", 0.1311, 0.4388, 0.9743], ["C", "2a", 0.2207, 0.8912, 0.229], ["C", "2a", 0.2926, 0.9656, 0.4059], ["C", "2a", 0.2974, 0.462, 0.0767], ["C", "2a", 0.2888, 0.3675, 0.1525], ["C", "2a", 0.35, 0.8748, 0.3316], ["C", "2a", 0.3641, 0.0964, 0.7968], ["C", "2a", 0.3797, 0.0016, 0.7236], ["C", "2a", 0.4435, 0.3871, 0.252], ["C", "2a", 0.4715, 0.5786, 0.1033], ["H", "2a", 0.0115, 0.345, 0.9607], ["H", "2a", 0.1883, 0.6755, 0.7513], ["H", "2a", 0.1549, 0.2786, 0.1308], ["H", "2a", 0.2776, 0.82, 0.1731], ["H", "2a", 0.2213, 0.1842, 0.7783], ["H", "2a", 0.2477, 0.0167, 0.6466], ["H", "2a", 0.4003, 0.9529, 0.4856], ["H", "2a", 0.4293, 0.315, 0.3108], ["H", "2a", 0.3535, 0.638, 0.9671], ["H", "2a", 0.5021, 0.7905, 0.3549], ["O", "2a", 0.4825, 0.672, 0.0336], ["N", "2a", 0.1295, 0.5242, 0.9025], ["Br", "2a", 0.0037, 0.198, 0.4732]], "relaxed_in": "r²SCAN+rVV10", "starting_structure": "a measured one from the Crystallography Open Database"}, "ground_state": {"method": "r²SCAN+rVV10", "program": "dft", "energy_above_hull_meV_per_atom": 253, "magnetic_order": "none"}, "notes_on_the_results": {"notes": ["Holes, whose edge lies at Γ: 1.41 mₑ along a, 750 along b and 1400 normal to the ab plane, with a harmonic mean of 4.21. Their density-of-states mass, with all bands and valleys, is 9.20 mₑ. At the edge's own wavevector, the next band lies 0.01 eV lower. Among the states within 0.1 eV of the edge, that vertical distance falls to zero."], "on_the_method": {"known_error": "We have no test on crystals of molecules or on bands as narrow as its electrons' and holes', whose masses depend strongly on the functional, and whose real carriers often hop as small polarons."}}, "run_times": {"this_property": ["r²SCAN+rVV10 single point with band energies, 5 runs (52 atoms, 24 k-points): from 26 s (bands at 38 k-points) to 96 s (bands at 320 k-points) on 16 vCPUs (Intel Xeon), summing to 5.8 min.", "BoltzTraP2, band interpolation and Boltzmann transport (52 atoms, 4 bands, 440 irreducible k-points): 3 s on 4 vCPUs (AMD EPYC).", "Together these used 94 vCPU-minutes."]}}